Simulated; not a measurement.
{"film": "amorphous InGaZnO₄", "defect": "an oxygen vacancy", "method": "Plane-wave PAW DFT in VASP 6.6.1, with the potentials In_d, Ga_d_GW, Zn, O and H, at 450 eV, in a periodic amorphous cell of about 72 metal atoms, made self-consistent at the one k-point (¼, ¼, ¼). Each run begins with a rough one in PBEsol, which in a charged cell gives a BRMIX warning, as it starts from neutral atoms. Every run is a single point at a structure that r²SCAN relaxed in our DFT code, in a cell that a learned potential had quenched. A defect's structure is a minimum from a search about one site. It needn't be the lowest there, nor its charge the stable one. The cell has one defect for about 100 O, and a uniform background cancels any charge. Its O are matched to the perfect film's by the least movement, which also names any vacant site, and a distance from the defect is from the nearest of that site and its H. r²SCAN and LAK are meta-GGAs, and HSE06 is a screened hybrid. A quadrupole coupling, as NMR sees it, is C_Q = eQV_zz/h, where V_zz is the largest principal value in size of the electric field gradient at the nucleus, with the atoms at rest and no spin. η is that tensor's asymmetry, from 0 to 1, and near 1 the sign of C_Q means little. Q is 2.85783 for ²H, −25.58 for ¹⁷O, 772 for ¹¹⁵In, 107 for ⁷¹Ga and 122 for ⁶⁷Zn, in mb (Pyykkö, Mol. Phys. 116, 1328, 2018), the last good to 8%. The cores are frozen, so their polarisation is left out. The atoms described are any H, any hydroxyl's O, the nearest metal to any H on metal and, where electrons are trapped, the nearby metal or pair of metals whose spheres gain most s electrons in r²SCAN. Beside an H, those must also match the metals that hold the electrons in our DFT code. If that leaves no O or no metal, the most changed one is added, which is that within 4 Å whose 1s level the defect moves most, up or down. In, Ga and Zn count as bonded to O within 2.65, 2.35 and 2.5 Å, and to H within 2.45, 2.2 and 2.25, and H to O within 1.3.", "film's_making": "The film is modelled by 8 cubic, periodic and stoichiometric cells of 168 atoms, with no surface and no hydrogen of their own. A learned potential cooled each from a melt, at 10 K/ps from 1,900 to 700 K, at no pressure. r²SCAN relaxed the cells to zero pressure, though a cube keeps a shear stress of about 1 GPa, and aged them: it put a vacancy (neutral, and +2) or a proton at each O, or a hydride beside each metal atom, relaxed, undid that and relaxed again, and kept any form that was over 0.04 eV lower with no O–O or metal–metal bond. A wider search can still find lower ones. A sputtered or ALD film isn't made so, and its structure may differ.", "known_errors": "Against PySCF's r²SCAN with all electrons in 11 small molecules, the gradients at In, Ga and Zn were on average 10 to 12% too small with the usual potentials, and 2 to 4% with semicore ones, which free the next s and p shells. With either they were about 4% too small at O, and 3% too large at H. In four cells of amorphous InGaZnO₄, semicore potentials raised In's by 10%, Ga's by 9% and Zn's by 4%. No value here is corrected for that. In five defects' cells with the usual potentials, a cutoff of 600 eV or four k-points moved an element's in r²SCAN by under 1% on average. No larger cell was tried, and no second code has repeated a film.", "lab_check": "Against seven measured couplings of Zn, Ga and O in crystalline oxides and hydroxides, r²SCAN's median miss was 20%, which misses our bar of 15%, LAK's 20% and HSE06's 18%. r²SCAN's were 20 to 26% too small at three Ga, 43% at the one Zn, and up to 17% too large at three O. With semicore potentials, which we tried afterwards, its median miss was 18%. We found none at In or H, or in a film.", "series": "Quadrupole couplings: oxygen vacancies in amorphous InGaZnO₄", "cell": {"name": "cell 4, site 102", "atoms_with_no_defect": "In24 Ga24 Zn24 O96", "side_Å": 12.96, "film's_density_g/cm³": 5.84}, "charge": "0", "metals_about_the_vacant_site_in_the_perfect_film": "Ga2Zn2", "atoms_within_4_Å_of_the_defect_or_described_below,_by_their_numbers_in_this_cell,_xyz_in_Å": "the vacant site: 0.00 0.00 0.00; Ga 24: 0.75 -1.19 -0.15; Zn 52: 0.28 0.96 -1.30; Zn 49: -1.95 0.64 0.98; O 99: -0.28 -2.05 1.19; Ga 30: 1.05 0.40 2.13; O 124: -0.56 1.33 1.99; O 123: 2.09 -0.75 1.12; O 81: 1.62 2.45 -1.27; O 76: 1.73 -2.38 -1.27; O 72: -0.97 2.01 -2.40; O 126: -3.11 1.07 -0.37; Zn 69: 0.36 -2.07 -2.76; O 103: 0.29 -0.22 -3.51; O 115: -3.17 -0.84 1.44; O 89: -1.21 -2.74 -1.97; Zn 68: -2.14 -2.49 1.53; O 134: 2.22 1.78 2.30; O 85: 0.86 -0.49 3.77", "nuclei": [{"nucleus": "¹⁷O of atom 124", "is": "the most changed O within 4 Å", "neighbours_(and_how_many_O_each_metal_has)": "Zn at 1.86 Å (3 O), Ga at 1.87 Å (4 O), Ga at 1.91 Å (4 O)", "from_the_defect_Å": 2.46, "in_the_perfect_film": "Ga at 1.85 Å (4 O), Ga at 1.92 Å (5 O), Zn at 1.93 Å (4 O)", "moved_from_there_Å": 0.25, "in_the_perfect_film_in_r²SCAN": {"C_Q_MHz": 3.15, "η": 0.2}, "C_Q_MHz": {"r²SCAN": 5.01, "LAK": 4.71, "HSE06": 5.15}, "η": {"r²SCAN": 0.1, "LAK": 0.11, "HSE06": 0.11}}, {"nucleus": "⁶⁷Zn of atom 52", "is": "a metal with a share of the trapped electrons", "neighbours": "O at 1.96 and 2.00 Å; nearest metal Ga at 2.49 Å", "from_the_defect_Å": 1.65, "in_the_perfect_film": "O at 1.94, 1.95, 1.96 and 2.06 Å; nearest metal Ga at 3.07 Å", "moved_from_there_Å": 0.29, "s_electrons_gained_in_r²SCAN": 0.11, "in_the_perfect_film_in_r²SCAN": {"C_Q_MHz": 19.1, "η": 0.53}, "C_Q_MHz": {"r²SCAN": 37.7, "LAK": 38.6, "HSE06": 38.6}, "η": {"r²SCAN": 0.68, "LAK": 0.69, "HSE06": 0.71}}, {"nucleus": "⁷¹Ga of atom 24", "is": "a metal with a share of the trapped electrons", "neighbours": "O at 1.90, 1.90 and 1.91 Å; nearest metal Zn at 2.49 Å", "from_the_defect_Å": 1.42, "in_the_perfect_film": "O at 1.83, 1.84, 1.84 and 1.88 Å; nearest metal Ga at 2.77 Å", "moved_from_there_Å": 0.54, "s_electrons_gained_in_r²SCAN": 0.08, "in_the_perfect_film_in_r²SCAN": {"C_Q_MHz": 15.5, "η": 0.52}, "C_Q_MHz": {"r²SCAN": -15.6, "LAK": -16.8, "HSE06": -16.6}, "η": {"r²SCAN": 0.78, "LAK": 0.74, "HSE06": 0.77}}], "other_atoms_within_4_Å": {"columns": "the atom (and its neighbours), its distance from the defect in Å, C_Q in MHz in the perfect film in r²SCAN, the same here in r²SCAN, LAK and HSE06, and η here in r²SCAN", "rows": ["Zn 49 (3 O, was 4 O) 2.28 -27.9 49.2 49.9 50.2 0.61", "O 99 (GaZn2) 2.39 4.12 4.07 3.85 4.18 0.91", "Ga 30 (4 O, was 5 O) 2.41 15.3 19.0 19.1 19.5 0.49", "O 123 (Ga2Zn) 2.49 3.70 4.56 4.26 4.68 0.61", "O 81 (GaZn2) 3.20 5.52 5.27 4.94 5.44 0.41", "O 76 (InGaZn2) 3.21 -2.79 -2.68 -2.49 -2.79 0.48", "O 72 (InGaZn2) 3.28 -2.15 2.47 2.40 2.48 0.47", "O 126 (In2Zn) 3.31 4.57 4.48 3.93 4.78 0.58", "Zn 69 (4 O) 3.47 -19.4 -17.9 -18.0 -18.4 0.69", "O 103 (Ga2Zn2, was GaZn2) 3.53 3.31 -3.01 -2.92 -3.10 0.35", "O 115 (In2Zn2) 3.58 0.84 -0.87 0.87 -0.97 0.98", "O 89 (InZn2) 3.58 4.80 4.66 4.29 4.90 0.28", "Zn 68 (4 O) 3.62 -18.4 16.8 17.1 17.1 0.38", "O 134 (InGaZn) 3.66 4.71 4.97 4.60 5.16 0.51", "O 85 (Ga2Zn) 3.89 4.90 4.50 4.28 4.61 0.76"]}, "run_times": ["r²SCAN ground state, with core levels and field gradients, in VASP, 2 runs (167 to 168 atoms): 859 to 1,881 s each on 16 vCPUs (Intel Xeon).", "LAK ground state, with core levels and field gradients, in VASP (167 atoms): 734 s on 16 vCPUs (Intel Xeon).", "HSE06 ground state, with core levels and field gradients, in VASP (167 atoms): 2,560 s on 16 vCPUs (AMD EPYC)."]}